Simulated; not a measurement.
{"formula": "Mo5Pt4", "space_group": "I4/mmm", "property": "plasma frequency and Fermi velocity", "method": {"name": "r²SCAN", "program": "The DFT code and BoltzTraP2 26.3.1", "known_error": "In our tests on 28 metals, its plasma frequencies missed the measured ones by 13% in the median and were mostly too high, most of all in the magnets Fe and FeSn, at 1.7 and 2.6 times the measured."}, "notes": ["BoltzTraP2 interpolated the bands from 2418 irreducible k-points. The sums over the Fermi surface are at 300 K, without spin–orbit coupling. The plasma frequency is Drude's, unscreened. All electrons are taken to have one mean free path λ, which isn't calculated. Correlations that make electrons heavier are left out."], "structure": {"cell": {"a": 8.425, "c": 3.883}, "sites": [["Mo", "2a", 0, 0, 0], ["Mo", "8h", 0.3285, 0.3285, 0], ["Pt", "8i", 0.3268, 0, 0]], "relaxed_in": "r²SCAN", "starting_structure": "a calculated one from the Alexandria database"}, "values": {"plasma_frequency_eV": 4.19, "rms_fermi_velocity_1e5_m_per_s": 3.63, "resistivity_times_mean_free_path_1e-16_ohm_m2": 11.4, "lowest_plasma_frequency_eV": 4.12, "highest_plasma_frequency_eV": 4.33, "resistivity_times_mean_free_path_along_best_axis_1e-16_ohm_m2": 10.5, "resistivity_times_mean_free_path_along_worst_axis_1e-16_ohm_m2": 12.0}, "ground_state": {"method": "r²SCAN", "program": "dft", "energy_above_hull_meV_per_atom": 101, "magnetic_order": "none"}, "notes_on_the_results": {"notes": ["The plasma frequency is 4.12 eV in the ab plane and 4.33 along c, with a root mean square of 4.19. On their own k-mesh, these sums have 0.78 states per eV and atom at the Fermi level.", "The resistivity times λ is 12.0 × 10⁻¹⁶ Ω m² in the ab plane and 10.5 along c, with a harmonic mean of 11.4."]}, "run_times": {"this_property": ["r²SCAN single point with band energies (9 atoms, 320 k-points, bands at 78 k-points): 30 s on 4 vCPUs (Intel Xeon).", "r²SCAN single point with band energies, 9 runs (9 atoms, 320 k-points): from 8 s (bands at 357 k-points) to 40 s (bands at 997 k-points) on 16 vCPUs, summing to 3.4 min.", "BoltzTraP2, band interpolation and Boltzmann transport, 5 runs (9 atoms, 8 bands): from 4 s (78 irreducible k-points) to 43 s (2,418 irreducible k-points) on 4 vCPUs (AMD EPYC), summing to 68 s.", "Together these used 60 vCPU-minutes."]}}